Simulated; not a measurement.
{"fragment": "NO", "formula": "NO", "face": "NiSi(111)", "about": "Part of a network of reactions for the thermal atomic layer deposition of NiSi on itself. The slab was cut from the crystal at rev-vdW-DF2's lattice (a = 5.156, b = 3.364, c = 5.600 Å), and is 8.2 Å thick, with its lowest 57% of atoms held and Ni and Si outermost. In rev-vdW-DF2 it had the lowest surface energy, by only 1 to 3%, of 39 endings of 9 low-index faces that aren't polar, each in its smallest cell, at chemical potentials midway between those of the film's equilibria with its two neighbouring solids. In rev-vdW-DF2's tests of this slab with Cl, CO and an adatom, a finer k-mesh than the energies' moved an energy of adsorption by up to 0.01 eV (0.8%), a wider cell (where the site was the same) by 0.009 eV (0.7%), and more held layers by 0.03 eV (2.3%), where the percentages are of those energies' mean size.", "method": "Plane-wave PAW DFT. rev-vdW-DF2 made the structures and vibrations, from starts that learned potentials proposed, and r²SCAN+rVV10, optB88-vdW and RPBE are single points on those structures. optB88-vdW is close kin to rev-vdW-DF2, so their agreement shows little, and RPBE has no dispersion, so it binds large fragments too weakly. A star marks what is adsorbed. Each fragment is alone in its cell on a clean face, where a film that grows is crowded and rough. Energies are electronic, with no zero-point energy unless they say so. The slab is Ni42Si48, with its lowest 51 atoms held, in a cell of 1.16 nm² by 22.5 Å, with a dipole correction. Its k-mesh is 2×2 shifted for structures and 3×3 shifted for energies, which are extrapolated from a Gaussian smearing of 0.2 eV. Each energy had a search for lower electronic states. rev-vdW-DF2's also tested for a magnet, and the other methods have spin only where it found one. Free molecules and solids were relaxed in rev-vdW-DF2 too, in cells and meshes of their own, and each method has one cutoff for them and the slab. Atoms count as bonded within 1.22 times the sum of their covalent radii plus 0.1 Å, and hollows of different stacking aren't told apart. Wavenumbers are with the slab held still, so by the reduced mass the stretch of a bond to one of its atoms is too low, by up to about half where that atom is much the lighter.", "search": "The learned potential PET-MAD relaxed 40 starts, which were made by docking it at random sites. It then tried 16 changes to the lowest. Another learned potential relaxed 48 more starts. DFT relaxed 5 of the proposed structures.", "known_errors": ["Against 9 binding energies of H, O and small molecules on Ru, Rh and Ir, derived from measurements, the mean absolute error was 0.33 eV (29% of the mean size) in rev-vdW-DF2, 0.49 (43%) in r²SCAN+rVV10, 0.33 (29%) in optB88-vdW and 0.29 (25%) in RPBE. In rev-vdW-DF2, all of them were too strong. RPBE's error is mostly that of NH₃ and two alkanes, which it binds too weakly or not at all. In rev-vdW-DF2, 7 differences between them of over 0.2 eV (0.61 on average) were 25% off, and 100% had the right sign. So rev-vdW-DF2 missed our pass mark (0.2 eV and 25%, with differences under 50% off and 85% right in sign). Trends between faces are barely tested. No measured case had a halogen, a precursor or a large ligand, or was on Mo or a compound.", "A random 75 early fragments were searched again, about three times as hard and from another seed. In rev-vdW-DF2 that found a state over 0.1 eV lower (3% of a mean formation energy) in 6 of them, by at most 0.8 eV. The larger ones among them had had about 50 to 65 starts on PET-MAD, where later ones have 112."], "first_starts_that_became_something_else_on_PET-MAD": {"N* + O*": 2}, "adsorption_energy_eV": {"reaction": "NO(g) → NO*", "unpaired_electrons_in_the_gas": 1, "rev-vdW-DF2": -2.82, "r²SCAN+rVV10": -2.98, "optB88-vdW": -2.85, "RPBE": -1.91, "range": "1.07 eV, 41% of their mean size (0.16 eV without RPBE)", "signs": "agree"}, "formation_energy_eV": {"reaction": "NH3(g) + H2O(g) → NO* + 2.5 H2(g)", "rev-vdW-DF2": 1.39, "r²SCAN+rVV10": 1.47, "optB88-vdW": 1.25, "RPBE": 2.18, "range": "0.93 eV, 59% of their mean size (0.22 eV without RPBE)", "signs": "agree"}, "desorption": {"about": "Whole, by detailed balance with an ideal gas, assuming that every collision sticks with no barrier, on 15 sites a nm². It may react sooner. The adsorbate's atoms vibrate harmonically on a rigid slab, with imaginary modes and those under 50 cm⁻¹ raised to that, which understates the entropy of what is loosely bound.", "°C": [200, 300, 400], "rev-vdW-DF2_zero_point_change_on_adsorbing_eV": 0.06, "free_energy_of_adsorption_at_10_Pa_eV": {"rev-vdW-DF2": [-1.53, -1.27, -1.01], "r²SCAN+rVV10": [-1.7, -1.43, -1.17], "optB88-vdW": [-1.56, -1.29, -1.03], "RPBE": [-0.62, -0.36, -0.09]}, "log10_rate_constant_per_s": {"rev-vdW-DF2": [-12.2, -7.0, -3.4], "r²SCAN+rVV10": [-13.9, -8.5, -4.7], "optB88-vdW": [-12.4, -7.2, -3.6], "RPBE": [-2.5, 1.0, 3.4], "range": [11.4, 9.5, 8.1], "range_without_RPBE": [1.7, 1.5, 1.3]}}, "in_rev-vdW-DF2": {"bonded": "N to 2 Si; O to 1 Ni and 1 Si", "bonds_to_the_slab_Å": {"N1–Si(s)": [1.79, 1.8], "O2–Si(s)": [1.78], "O2–Ni(s)": [2.14]}, "own_bonds_Å": {"N1–O2": 1.49}, "bader_charge_e": -2.23, "bader_charges_e": {"N1": -1.29, "O2": -0.94}, "work_function_eV": {"clean": 4.92, "with_it": 5.04}, "d_band_centre_of_the_bonded_atoms_when_clean_eV": -1.9, "largest_move_of_a_slab_atom_Å": 0.39, "wavenumbers_cm-1": "270 340 414 467 651 715", "poses_and_their_eV_above_it_on_the_structures_mesh": [["N to 2 Si; O to 1 Ni and 1 Si", 0.0], ["N to 2 Si; O to 1 Si", 0.02], ["N to 1 Ni and 2 Si; O to 1 Si", 0.16], ["N to 2 Si; O to 1 Si", 0.34]], "structure_Å": "N1 0.00 0.00 0.60; O2 -1.32 -0.69 0.70; Si(s) -0.32 1.49 -0.36; Si(s) 1.31 -0.83 -0.29; Si(s) -1.56 -2.04 -0.43; Ni(s) -2.59 0.59 -0.46"}, "run_times": ["a search for a fragment's poses with the learned potential PET-MAD (92 atoms): 251 s on 16 vCPUs (AMD EPYC).", "relaxations with a learned potential, and not DFT (92 atoms): 7 s on one shared H100.", "rev-vdW-DF2 relaxation of a slab, 6 runs (90 to 92 atoms): 40 to 126 s each on 16 vCPUs (AMD EPYC).", "rev-vdW-DF2 single point on a slab, with a search for lower electronic states, 4 runs (90 to 92 atoms): 17 to 392 s each on 16 vCPUs (AMD EPYC).", "r²SCAN+rVV10 single point on a slab, with a search for lower electronic states, 2 runs (90 to 92 atoms): 106 to 118 s each on 16 vCPUs (AMD EPYC).", "optB88-vdW single point on a slab, with a search for lower electronic states, 2 runs (90 to 92 atoms): 37 to 54 s each on 16 vCPUs (AMD EPYC).", "RPBE single point on a slab, with a search for lower electronic states, 2 runs (90 to 92 atoms): 27 to 36 s each on 16 vCPUs (AMD EPYC).", "rev-vdW-DF2 force constants of an adsorbate by finite differences in the DFT code (92 atoms): 310 s on 16 vCPUs (AMD EPYC)."]}